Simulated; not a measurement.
{"formula": "K3TaSe4", "space_group": "Pnma", "property": "spin–orbit splittings at the band edges", "method": {"name": "r²SCAN with spin–orbit coupling", "program": "dft", "known_error": "In our tests on 11 semiconductors with no atom heavier than tellurium, r²SCAN's split-off energies were typically 5% under the measured ones (in Carrier and Wei, arXiv:cond-mat/0403409), while its gaps are usually too narrow, and its spin splittings have had only one test against measurement (Sakano et al., arXiv:1205.3005)."}, "notes": ["The bands, and so the gap, were made self-consistent with spin–orbit coupling, with no atom moved.", "The crystal has an inversion, which with time reversal keeps every level twofold, so no band's spins are split.", "The remaining notes are on the crystal's structure and ground state.", "The gap in r²SCAN+rVV10 is typically 20 to 30% too narrow, by our tests."], "structure": {"cell": {"a": 9.59, "b": 11.022, "c": 9.652}, "sites": [["K", "4c", 0.1293, 0.25, 0.0883], ["K", "8d", 0.0563, 0.5455, 0.2915], ["Ta", "4c", 0.2116, 0.25, 0.5156], ["Se", "4c", 0.19, 0.25, 0.762], ["Se", "4c", 0.4824, 0.25, 0.0847], ["Se", "8d", 0.1663, 0.5706, 0.9475]], "relaxed_in": "r²SCAN+rVV10", "starting_structure": "a calculated one from the Materials Cloud three-dimensional crystals database, as copied in the data set Massive Atomic Diversity"}, "values": {"r²SCAN_gap_without_the_coupling_eV": 2.53, "r²SCAN_gap_with_the_coupling_eV": 2.5, "valence_top_at": "Γ", "conduction_bottom_at": "Γ", "valence_spin_splitting_meV": 0, "valence_spin_splitting_coefficient_α_eV_Å": 0, "conduction_spin_splitting_meV": 0, "conduction_spin_splitting_coefficient_α_eV_Å": 0}, "ground_state": {"method": "r²SCAN+rVV10", "program": "dft", "energy_above_hull_meV_per_atom": 0, "magnetic_order": "none"}, "notes_on_the_results": {"notes": ["Without the coupling, neither edge is a threefold level that lies clear of the other bands, so no split-off energy is given."]}, "run_times": {"this_property": ["r²SCAN single point (32 atoms, 8 k-points): 34 s on 4 vCPUs (Intel Xeon).", "r²SCAN single point (32 atoms, 36 k-points): 15 s on 16 vCPUs (AMD EPYC).", "r²SCAN single point with band energies (32 atoms, 8 k-points, bands at 46 k-points): 26 s on 16 vCPUs (AMD EPYC).", "r²SCAN single point with band energies (32 atoms, 8 k-points, bands at 4 k-points): 36 s on 4 vCPUs (Intel Xeon).", "r²SCAN+SOC single point with band energies (32 atoms, 8 k-points, with a search for the band edges over many further k-points): 52 s on 16 vCPUs (AMD EPYC).", "Together these used 29 vCPU-minutes."]}}